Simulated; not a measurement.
{"property": "core-level binding energies and their shifts (XPS)", "molecule": "SiH2(NHtBu)2", "molecule_name": "bis(tert-butylamino)silane", "structure_from": "One conformer of a single free molecule, which r²SCAN+rVV10 in our DFT code relaxed from the learned potential OrbMol's. Some such vapours are largely dimers, and some of these compounds may never have been made.", "series": ["Core levels of the disubstituted silanes, SiH2X2, as free molecules, changing the group X"], "definition": "A binding energy is the energy that takes one electron out of that atom's core shell, with the other electrons relaxed and the nuclei held, as in the main line of an X-ray photoelectron spectrum (XPS). It counts from the vacuum level. A shift is this line less the other, so that a positive one is a higher binding energy. Its initial-state part is the change in the depth of the shell's Kohn–Sham level without a hole, and its final-state part is the rest, which is negative where the hole is better screened. Satellites, multiplets and vibrations are left out.", "method": "Plane-wave PAW DFT in VASP 6.6.1, in r²SCAN, HSE06, RPBE and PBEsol, all on that one structure, with a cutoff of 450 eV, real-space projectors, Gaussian smearing of 0.05 eV and a cube 19 Å wide, with the Coulomb kernel cut off. The PAW files are Si_GW, H, C and N_GW. Each energy is the difference of two self-consistent total energies, with and without the hole (ΔSCF). The hole is spherical and has no spin, and the rest of the core is frozen. The runs have no spin. The electron leaves the molecule. With a hole the bands' fillings are held, with few or no empty bands, so VASP's warnings of too few bands and of their order are expected. The energy is minimised until a step gains under 3 meV, or for at most 40 steps (twice, if those still gain over 30), in PBEsol from the ground state's orbitals, and then in each other functional from the last one's. That aims at the state which grows out of the ground state, though where the hole pulls an empty level down, electrons can drift into it. Charges are Bader's, from critic2, and count the hole's own. They're only a rough guide to a shift, since a hole makes its atom's basin swell, and the border between two atoms of one element moves easily.", "scale": "The calculation gives only differences, so each functional is made to match one measured line of each element, which no shift depends on: Si 2p3/2 at 107.1 eV in SiH4 gas (our estimate from the 107.3 eV that Ozaki et al., 2016 give for Si 2p, which we take for the doublet's centre); C 1s at 290.84 eV in CH4 gas (as given by Wang and Chong, 2025); N 1s at 405.52 eV in NH3 gas (as given by Jana and Herbert, 2023).", "known_errors": "Our lab check was on free molecules. r²SCAN missed 90 measured shifts between two gases or two atoms of one by 0.14 eV on average, or 7% of their mean size (HSE06 by 0.16 eV, RPBE by 0.21 eV and PBEsol by 0.17 eV), and by 0.8 at most, and had the right sign in 86 of the 86 of 0.2 eV or more. That met our own marks. On the molecules by which we chose the PAW files, r²SCAN's shifts differed on average from those of all-electron PySCF, whose whole core relaxes, by 0.18 eV for Si (7%; 6 molecules; 0.11 eV in the final-state part alone), 0.05 eV for C (1%; 10 molecules; 0.03 eV in the final-state part alone) and 0.04 eV for N (1%; 8 molecules; 0.02 eV in the final-state part alone). A line also depends on its structure: bonds 0.02 Å shorter moved one molecule's Hf 4f by 0.22 eV.", "lines": [{"line": "Si 2p3/2", "atom": "Si1", "which_is": "Si bonded to 2 H and 2 N", "atoms_like_it_with_itself": 1, "bond_lengths_ang": {"H": [1.48, 1.49], "N": [1.71, 1.72]}, "binding_energy_eV": {"r²SCAN": 106.27, "HSE06": 106.31, "RPBE": 106.17, "PBEsol": 106.21}, "shifts": [{"from": "free SiH4's Si bonded to 4 H", "eV": {"r²SCAN": -0.83, "HSE06": -0.79, "RPBE": -0.93, "PBEsol": -0.89}, "initial-state_part_in_r²SCAN_eV": -0.3, "final-state_part_in_r²SCAN_eV": -0.53}], "in_r²SCAN": {"bader_charge_without_and_with_the_hole_e": [2.88, 2.44]}}, {"line": "C 1s", "atom": "C2", "which_is": "C bonded to 3 H and C", "atoms_like_it_with_itself": 6, "bond_lengths_ang": {"H": [1.09, 1.09, 1.09], "C": [1.53]}, "binding_energy_eV": {"r²SCAN": 290.15, "HSE06": 290.16, "RPBE": 290.11, "PBEsol": 290.17}, "shifts": [{"from": "free CH4's C bonded to 4 H", "eV": {"r²SCAN": -0.69, "HSE06": -0.68, "RPBE": -0.73, "PBEsol": -0.67}, "initial-state_part_in_r²SCAN_eV": 0.16, "final-state_part_in_r²SCAN_eV": -0.85}], "in_r²SCAN": {"bader_charge_without_and_with_the_hole_e": [-0.02, -1.08], "range_of_the_like_atoms'_initial-state_shifts_from_this_one_eV": [-0.06, 0.07]}}, {"line": "C 1s", "atom": "C3", "which_is": "C bonded to N and 3 C", "atoms_like_it_with_itself": 2, "bond_lengths_ang": {"N": [1.47], "C": [1.53, 1.53, 1.53]}, "binding_energy_eV": {"r²SCAN": 291.38, "HSE06": 291.45, "RPBE": 291.31, "PBEsol": 291.49}, "shifts": [{"from": "free CH4's C bonded to 4 H", "eV": {"r²SCAN": 0.54, "HSE06": 0.6, "RPBE": 0.47, "PBEsol": 0.65}, "initial-state_part_in_r²SCAN_eV": 1.74, "final-state_part_in_r²SCAN_eV": -1.2}], "in_r²SCAN": {"bader_charge_without_and_with_the_hole_e": [0.46, -0.67]}}, {"line": "N 1s", "atom": "N4", "which_is": "N bonded to H, C and Si", "atoms_like_it_with_itself": 2, "bond_lengths_ang": {"H": [1.01], "C": [1.47], "Si": [1.71]}, "binding_energy_eV": {"r²SCAN": 403.54, "HSE06": 403.54, "RPBE": 403.47, "PBEsol": 403.65}, "shifts": [{"from": "free NH3's N bonded to 3 H", "eV": {"r²SCAN": -1.98, "HSE06": -1.98, "RPBE": -2.05, "PBEsol": -1.87}, "initial-state_part_in_r²SCAN_eV": -0.29, "final-state_part_in_r²SCAN_eV": -1.69}], "in_r²SCAN": {"bader_charge_without_and_with_the_hole_e": [-1.58, -1.37]}}], "agreement_of_the_functionals": {"shifts_whose_sign_they_agree_on": 4, "shifts_whose_sign_they_disagree_on": 0, "their_mean_span": "0.14 eV, or 14% of the shifts' mean size"}, "structure": {"about": "In Å. The atoms with lines are numbered.", "atoms": ["Si1 0.00 0.00 0.00", "C2 1.11 -1.36 2.62", "C3 0.09 -0.25 2.87", "N4 -0.59 0.07 1.61", "H 0.41 -1.38 -0.37", "H -1.19 0.43 -0.79", "C -0.95 -0.73 3.87", "C 0.82 0.99 3.43", "H -0.49 -0.97 4.83", "H -1.70 0.05 4.05", "H -1.46 -1.61 3.49", "H 1.88 -1.04 1.91", "H 1.61 -1.62 3.56", "H 0.62 -2.25 2.22", "H 1.30 0.77 4.38", "H 0.11 1.80 3.59", "H 1.58 1.33 2.72", "H -1.42 0.62 1.75", "C 1.46 2.64 -2.11", "C 1.58 2.34 -0.61", "C 0.49 3.11 0.14", "C 2.96 2.77 -0.10", "N 1.42 0.90 -0.37", "H 2.23 2.09 -2.67", "H 0.49 2.33 -2.48", "H 1.59 3.70 -2.32", "H -0.50 2.83 -0.21", "H 0.55 2.92 1.21", "H 0.62 4.18 -0.02", "H 3.74 2.21 -0.61", "H 3.04 2.58 0.97", "H 3.13 3.84 -0.29", "H 2.16 0.37 -0.80"]}, "run_times": ["the ground state of a molecule in VASP, in PBEsol and then RPBE and then r²SCAN and then HSE06 (33 atoms): 420 s on 16 vCPUs (AMD EPYC).", "a core hole of a molecule in VASP, in PBEsol and then RPBE and then r²SCAN and then HSE06, 4 runs (33 atoms): 322 to 379 s each on 16 vCPUs (AMD EPYC)."]}